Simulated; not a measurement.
{"formula": "Sc7Ni3", "space_group": "P6_3mc", "property": "orbital make-up of the electronic states", "method": {"name": "r²SCAN, with Löwdin's projections of the states", "program": "our DFT code", "known_error": "In our tests on 61 crystals, our DFT code and VASP agreed within 0.05 eV on a centre and 1 point on a share nine times in ten, but another choice of orbitals often changes a share by 10 to 60% of itself, and typically moves a centre by 0.1 eV, or by 0.3 for an early metal's d and 0.7 for a metal's p."}, "notes": ["Our DFT code projects the states on free atoms' orbitals, made orthogonal by Löwdin's method, and our own script averages over energy, so counts and shares are approximate.", "A shell's centre is the mean energy of the middle 80% of its filled states, over all its element's atoms, and its marks are the means around their 10% and 90% points. Its count includes its share of the bonds, so a formally empty shell has one too.", "Energies are from the Fermi level, and states are counted down to −12 eV, or −17 for Sc 3d. A shell may have gaps between its marks, so its centre is a mean and needn't be a level. Weight in a distant band can pull a mark far out, and the centre too.", "Densities of states are of both spins, and are converged to about 5%, except beside narrow peaks and in dips. Those at the Fermi level are averaged over about 0.1 eV, so beside a steep edge they take in its tail.", "The rest of the states lies in shells that aren't named, such as most elements' outer s, or in no orbital, as between the atoms. Most metals' empty p shells aren't projected on, so their neighbours' counts and shares take in part of that weight.", "The d shell of Sc is wide enough to take in part of the neighbours' states, so its weight in the filled states and at the Fermi level can be too high.", "The remaining notes are on the crystal's structure and ground state.", "r²SCAN can give a metal moments that are too large, or that the real one lacks, and can choose the wrong order."], "values": {"filled_shells": {"Sc 3d": {"electrons_per_atom": 1.9, "centre_eV": -1.43, "lower_mark_eV": -3.0, "upper_mark_eV": -0.1}, "Ni 3d": {"electrons_per_atom": 8.9, "centre_eV": -2.26, "lower_mark_eV": -2.7, "upper_mark_eV": -1.7}}, "states_at_the_fermi_level_per_eV_per_atom": 1.29, "mean_states_per_eV_per_atom_in_ranges_from_the_fermi_level": {"−1.5 to 0 eV": 0.75, "−0.3 to 0 eV": 1.29, "0 to 0.3 eV": 1.18, "0 to 1.5 eV": 1.13}, "shares_at_the_fermi_level_percent": {"Sc 3d": 73, "Ni 3d": 9, "the rest": 18}, "states_at_the_fermi_level_per_eV_per_atom_of_its_element": {"Sc 3d": 1.35, "Ni 3d": 0.37}}, "structure": {"cell": {"a": 8.977, "c": 5.715}, "sites": [["Sc", "2b", "1/3", "2/3", 0], ["Sc", "6c", 0.1268, 0.8732, 0.1901], ["Sc", "6c", 0.4608, 0.5392, 0.5064], ["Ni", "6c", 0.1902, 0.8098, 0.7655]], "relaxed_in": "r²SCAN", "starting_structure": "a calculated one from the Alexandria database"}, "ground_state": {"method": "r²SCAN", "program": "our DFT code", "energy_above_hull_meV_per_atom": 44, "magnetic_order": "ferromagnetic"}, "notes_on_the_results": {"notes": ["Within 1.5 eV of the Fermi level the density of states, per eV and atom and averaged over about 0.1 eV, is highest (1.41) at +0.60 eV. Within 1.5 eV of the Fermi level it is lowest (0.50) at −0.85 eV."]}, "run_times": {"this_property": ["Our DFT code, r²SCAN single point with density of states (20 atoms, 150 k-points, 972-point k-mesh for the density of states, spin-polarised): 3.1 min on 16 vCPUs (AMD EPYC)."]}}